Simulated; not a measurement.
{"formula": "TaOBr2", "space_group": "C2/m", "property": "Bader charges", "method": {"name": "r²SCAN+rVV10, with Bader's analysis of the density", "program": "our DFT code", "known_error": "In our tests on over 100 crystals, our DFT code's and VASP's mean charges of an element differed by 0.01 e in the median, and by about 0.3 e at most, in perchlorates, where our DFT code's match a calculation with all the electrons."}, "notes": ["Sites are numbered by element in the order of the structure's list, and are given only where an element's atoms differ by 0.05 e or more.", "A Bader charge is not an oxidation state: in a salt it's usually smaller, and in an alloy it also counts how the atoms share the space.", "Our own script averages the atoms' charges, and gives any maximum of the density on a bond between two like atoms of a non-metal or metalloid to those atoms.", "The values leave out spin–orbit coupling.", "The remaining notes are on the crystal's structure and ground state.", "The gap of a halide in r²SCAN+rVV10 is typically 25 to 35% too narrow, by our tests."], "caution": "The crystal's structure or ground state is in some doubt; see the notes after the results.", "structure": {"cell": {"a": 14.044, "b": 3.837, "c": 6.953, "beta": 105.26}, "sites": [["Ta", "4i", -0.0003, 0, 0.2128], ["O", "4i", 0.499, 0, 0.2234], ["Br", "4i", 0.1315, 0, 0.5688], ["Br", "4i", 0.1556, 0, 0.0843]], "relaxed_in": "r²SCAN+rVV10", "starting_structure": "a calculated one from the Open Quantum Materials Database"}, "values": {"mean_charges_e": {"Ta": 2.24, "O": -1.2, "Br": -0.52}, "charges_of_unlike_sites_e": {"Br1": -0.55, "Br2": -0.49}, "mean_basin_volumes_Å3": {"Ta": 12.1, "O": 14.3, "Br": 32.0}}, "ground_state": {"method": "r²SCAN+rVV10", "program": "our DFT code", "energy_above_hull_meV_per_atom": 0, "magnetic_order": "none"}, "notes_on_the_results": {"notes": ["The remaining notes are on the crystal's structure and ground state.", "Learned potentials relaxed some other structures of this formula and put them higher, and DFT didn't calculate them, so one may still be lower."]}, "run_times": {"this_property": ["Our DFT code, r²SCAN+rVV10 single point with Bader charges (8 atoms, 240 k-points): 43 s on 4 vCPUs (Intel Xeon)."]}}